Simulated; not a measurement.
{"formula": "La4ZnTe3", "space_group": "Cmmm", "property": "plasma frequency and Fermi velocity", "method": {"name": "r²SCAN+rVV10", "program": "The DFT code and BoltzTraP2 26.3.1", "known_error": "In our tests on 28 metals, its plasma frequencies missed the measured ones by 13% in the median and were mostly too high, most of all in the magnets Fe and FeSn, at 1.7 and 2.6 times the measured."}, "notes": ["BoltzTraP2 interpolated the bands from 904 irreducible k-points. The sums over the Fermi surface are at 300 K, without spin–orbit coupling. The plasma frequency is Drude's, unscreened. All electrons are taken to have one mean free path λ, which isn't calculated. Correlations that make electrons heavier are left out."], "values": {"plasma_frequency_eV": 2.06, "rms_fermi_velocity_1e5_m_per_s": 3.39, "resistivity_times_mean_free_path_1e-16_ohm_m2": 42.1, "lowest_plasma_frequency_eV": 1.78, "highest_plasma_frequency_eV": 2.52, "resistivity_times_mean_free_path_along_best_axis_1e-16_ohm_m2": 31.3, "resistivity_times_mean_free_path_along_worst_axis_1e-16_ohm_m2": 52.8}, "structure": {"cell": {"a": 9.316, "b": 12.858, "c": 4.414}, "sites": [["La", "4g", 0.2628, 0, 0], ["La", "4j", 0, 0.2569, 0.5], ["Zn", "2c", 0.5, 0, 0.5], ["Te", "2d", 0, 0, 0.5], ["Te", "4e", 0.25, 0.25, 0]], "relaxed_in": "r²SCAN+rVV10", "starting_structure": "a calculated one from the Alexandria database"}, "ground_state": {"method": "r²SCAN+rVV10", "program": "dft", "energy_above_hull_meV_per_atom": 28, "magnetic_order": "none"}, "notes_on_the_results": {"notes": ["The plasma frequency is 2.52 eV along a, 1.79 along c and 1.78 along b, with a root mean square of 2.06. On their own k-mesh, these sums have 0.46 states per eV and atom at the Fermi level.", "The resistivity times λ is 31.3 × 10⁻¹⁶ Ω m² along a, 48.9 along b and 52.8 along c, with a harmonic mean of 42.1."]}, "run_times": {"this_property": ["r²SCAN+rVV10 single point with band energies, 7 runs (8 atoms, 180 k-points): from 10 s (bands at 58 k-points) to 38 s (bands at 904 k-points) on 16 vCPUs (AMD EPYC), summing to 2.7 min.", "BoltzTraP2, band interpolation and Boltzmann transport, 4 runs (8 atoms): from 2 s (6 bands, 144 irreducible k-points) to 5 s (6 bands, 904 irreducible k-points) on 4 vCPUs (Intel Xeon), summing to 13 s.", "Together these used 44 vCPU-minutes."]}}